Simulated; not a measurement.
{"formula": "Sr2CrSnO6", "space_group": "P4/mmm", "property": "relaxed structure and formation energy", "method": {"name": "r²SCAN+U (U = 1 eV on Cr)", "program": "dft", "known_error": "On oxides and halides with a U in our tests, it missed measured formation enthalpies by 0.03 eV per atom and volumes by 1% on average. Its competing phases and elements may have used any of our builds. Put on one zero, their energies agreed within 0.13 meV per atom in nine of ten, but about one magnetic run in fifty ended in another state."}, "notes": ["A learned potential took the relaxation's first steps, and DFT finished it. No distortion of lower symmetry was looked for, except any that an order of spins or orbitals brings, so the crystal may be unstable against one.", "The values with spin–orbit coupling rest on a further run, with no atom moved and the spins started along c. All the others leave it out.", "The hull is built from a list of measured and predicted phases of these elements, in the same method. Most of those were relaxed by a learned potential and then loosely by DFT, which in a few left the potential's cell as it was.", "The energies of the metals with a U, and of O₂, F₂ and Cl₂, each have a shift that is fitted to measured formation enthalpies.", "A label such as O1 counts that element's sites, in the structure's order.", "The formation energy is relative to fcc Sr (ferromagnetic in r²SCAN, unlike the real metal; the moments lower that metal by about 8 meV per Sr atom), Cr's fitted energy, grey Sn and O₂'s fitted energy.", "Its gap is called direct or indirect in the zone of the magnetic cell, which is twice as large as the crystal's primitive cell and folds its bands.", "r²SCAN+U can choose the wrong magnetic order, or give one to a crystal that really has none."], "caution": "Some of these results are doubtful; see the notes after them.", "structure": {"cell": {"a": 3.964, "c": 7.849}, "sites": [["Sr", "2g", 0, 0, 0.2323], ["Cr", "1c", 0.5, 0.5, 0], ["Sn", "1d", 0.5, 0.5, 0.5], ["O", "2e", 0, 0.5, 0.5], ["O", "2f", 0, 0.5, 0], ["O", "2h", 0.5, 0.5, 0.2366]], "relaxed_in": "r²SCAN+U (U = 1 eV on Cr)", "before_relaxation": {"source": "a calculated one from the Alexandria database", "space_group": "P4/mmm", "cell": {"a": 4.014, "c": 7.998}, "sites": [["Sr", "2g", 0, 0, 0.2337], ["Cr", "1c", 0.5, 0.5, 0], ["Sn", "1d", 0.5, 0.5, 0.5], ["O", "2e", 0, 0.5, 0.5], ["O", "2f", 0, 0.5, 0], ["O", "2h", 0.5, 0.5, 0.2396]]}}, "values": {"formation_energy_eV_per_atom": -2.553, "energy_above_hull_meV_per_atom": 65, "band_gap_eV": 0.68, "gap_is_direct": false, "least_direct_gap_eV": 0.72, "density_g_per_cm3": 5.95, "volume_Å3_per_atom": 12.33, "magnetic_order": "antiferromagnetic", "kind_of_order_is_decided_in_this_method": true, "net_moment_μB_per_formula_unit": 0.0, "formation_energy_with_spin_orbit_eV_per_atom": -2.55, "band_gap_with_spin_orbit_eV": 0.68, "dimensions_of_bonding": 3, "is_polar": false, "nearest_neighbours_Å": {"Cr–O": 1.86, "Sn–O": 1.98, "Sr–O": 2.69}, "neighbours": {"Sr": "12 O (4 at 2.69, 4 at 2.80 and 4 at 2.89 Å) [SrO₁₂ cuboctahedron]", "Cr": "6 O (2 at 1.86 and 4 at 1.98 Å) [CrO₆ octahedron]", "Sn": "6 O (4 at 1.98 and 2 at 2.07 Å) [SnO₆ octahedron]", "O1": "2 Sn at 1.98 Å (180° apart) and 4 Sr at 2.89 Å", "O2": "2 Cr at 1.98 Å (180° apart) and 4 Sr at 2.69 Å", "O3": "1 Cr at 1.86 Å, 1 Sn at 2.07 Å (Cr–O–Sn 180°) and 4 Sr at 2.80 Å"}, "shortest_distances_of_other_pairs_Å": {"Sr–Cr": 3.34, "Sr–Sn": 3.5, "Sr–Sr": 3.65, "Cr–Sn": 3.92, "Cr–Cr": 3.96, "Sn–Sn": 3.96}, "lowest_mixture_of_other_formulas": [{"formula": "SrSnO3", "space_group": "Pnma", "share_of_atoms": 0.5, "formation_energy_eV_per_atom": -2.571, "structure_is_from": "the Materials Project"}, {"formula": "Sr3Cr2O8", "space_group": "C2", "share_of_atoms": 0.325, "formation_energy_eV_per_atom": -2.668, "structure_is_from": "the Materials Project"}, {"formula": "SrCr2O4", "space_group": "Pmmn", "share_of_atoms": 0.175, "formation_energy_eV_per_atom": -2.66, "structure_is_from": "the Materials Project"}], "energy_above_that_mixture_meV_per_atom": 65}, "notes_on_the_results": {"notes": ["Through its 12 O, Sr shares faces with 6 Sr, 4 Cr and 4 Sn, and corners with 12 Sr. Through its 6 O, Cr shares faces with 8 Sr, and corners with 4 Cr (Cr–O–Cr 180°) and 2 Sn. Through its 6 O, Sn shares faces with 8 Sr, and corners with 2 Cr and 4 Sn (Sn–O–Sn 180°).", "Another structure of this formula, one from the Materials Project in space group Fm-3m, lies 5 meV per atom below the crystal, which counts as a tie, and has nearly the same volume.", "Occupations of the d shells' natural orbitals, out of 1 for each spin, with U = 1 eV on Cr: Cr, majority 0.98 × 2, 0.40, 0.37, 0.36 and minority 0.33, 0.30, 0.22, 0.18, 0.17.", "The electrons with a U may settle in several states, and this is the lowest that a search found in this cell. The orbitals with a U have less symmetry than the starting structure, and the atoms were free to follow.", "In our tests on oxides of tetravalent or pentavalent Cr, so narrow a gap in r²SCAN with a U was typically a quarter of HSE06's. So it may be several times too narrow, though the only one that we could set against measurement was too wide."]}, "run_times": {"relaxation_and_ground_state": ["The learned potential PET-OMat, first guess at the structure, which DFT may not use (10 atoms): 7 s on 4 vCPUs (AMD EPYC).", "r²SCAN+U single point (10 atoms, 64 k-points, spin-polarised): 7 s on 4 vCPUs (AMD EPYC).", "r²SCAN+U search for the lowest filling of the orbitals, 2 runs (spin-polarised, light settings): 11 s (20 atoms, 9 k-points) and 26 s (10 atoms, 18 k-points) on 4 vCPUs (AMD EPYC).", "r²SCAN+U single point, 19 runs: from 6 s (10 atoms, 64 k-points, spin-polarised) to 27 s (10 atoms, 384 k-points, spin-polarised) on 4 vCPUs (AMD EPYC), summing to 3.9 min.", "r²SCAN+U single point, 3 runs (20 atoms, 64 k-points, spin-polarised, light settings): 11 to 14 s each on 16 vCPUs (AMD EPYC), summing to 38 s.", "r²SCAN+U relaxation, 4 runs (spin-polarised): from 9 s (10 atoms, 300 k-points, 2 steps) to 16 s (20 atoms, 147 k-points, 5 steps) on 16 vCPUs (AMD EPYC), summing to 48 s.", "r²SCAN+U single point with band energies, 3 runs (20 atoms, spin-polarised): from 11 s (64 k-points, bands at 10 k-points) to 21 s (147 k-points, bands at 34 k-points) on 16 vCPUs (AMD EPYC), summing to 51 s.", "r²SCAN+U+SOC single point with band energies (20 atoms, 64 k-points, bands at 10 k-points): 27 s on 16 vCPUs (AMD EPYC).", "Together these used 63 vCPU-minutes."]}}